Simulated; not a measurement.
{"formula": "Pr7C3Br10", "space_group": "P-1", "property": "orbital make-up of the electronic states", "method": {"name": "r²SCAN+rVV10, with Löwdin's projections of the states", "program": "our DFT code", "known_error": "In our tests on 61 crystals, our DFT code and VASP agreed within 0.05 eV on a centre and 1 point on a share nine times in ten, but another choice of orbitals often changes a share by 10 to 60% of itself, and typically moves a centre by 0.1 eV, or by 0.3 for an early metal's d and 0.7 for a metal's p."}, "notes": ["Our DFT code projects the states on free atoms' orbitals, made orthogonal by Löwdin's method, and our own script averages over energy, so counts and shares are approximate.", "A shell's centre is the mean energy of the middle 80% of its filled states, over all its element's atoms, and its marks are the means around their 10% and 90% points. Its count includes its share of the bonds, so a formally empty shell has one too.", "Energies are from the Fermi level, and states are counted down to −17 eV. A shell may have gaps between its marks, so its centre is a mean and needn't be a level. Weight in a distant band can pull a mark far out, and the centre too.", "Densities of states are of both spins, and are converged to about 5%, except beside narrow peaks and in dips. Those at the Fermi level are averaged over about 0.1 eV, so beside a steep edge they take in its tail.", "The rest of the states lies in shells that aren't named, such as most elements' outer s, or in no orbital, as between the atoms. Most metals' empty p shells aren't projected on, so their neighbours' counts and shares take in part of that weight.", "The d shell of Pr is wide enough to take in part of the neighbours' states, so its weight in the filled states and at the Fermi level can be too high.", "These states are calculated without spin–orbit coupling, which would split Br 4p.", "The remaining notes are on the crystal's structure and ground state.", "Pr is calculated as trivalent, with its 4f electrons held in the core, so their moment and levels are left out. Its PAW file is pslibrary's, regenerated with an added f projector that was set by agreement with VASP."], "caution": "The crystal's structure or ground state is in some doubt; see the notes after the results.", "values": {"filled_shells": {"Pr 5d": {"electrons_per_atom": 1.9, "centre_eV": -3.7, "lower_mark_eV": -7.0, "upper_mark_eV": -0.6}, "C 2p": {"electrons_per_atom": 3.1, "centre_eV": -4.28, "lower_mark_eV": null, "upper_mark_eV": -1.5}, "Br 4p": {"electrons_per_atom": 5.3, "centre_eV": -5.24, "lower_mark_eV": -6.2, "upper_mark_eV": -4.3}}, "states_at_the_fermi_level_per_eV_per_atom": 0.14, "mean_states_per_eV_per_atom_in_ranges_from_the_fermi_level": {"−1.5 to 0 eV": 0.16, "−0.3 to 0 eV": 0.13, "0 to 0.3 eV": 0.17, "0 to 1.5 eV": 0.36}, "shares_at_the_fermi_level_percent": {"Pr 5d": 86, "Br 4p": 9, "C 2p": 1, "the rest": 4}, "states_at_the_fermi_level_per_eV_per_atom_of_its_element": {"Pr 5d": 0.34, "C 2p": 0.006, "Br 4p": 0.024}}, "structure": {"cell": {"a": 9.111, "b": 11.021, "c": 13.34, "alpha": 86.1, "beta": 71.99, "gamma": 66.66}, "sites": [["Pr", "2i", 0.0283, 0.4375, 0.1681], ["Pr", "2i", 0.0888, 0.2829, 0.424], ["Pr", "2i", 0.1846, 0.7915, 0.6854], ["Pr", "2i", 0.1862, 0.0466, 0.0789], ["Pr", "2i", 0.1926, 0.9149, 0.3669], ["Pr", "2i", 0.4292, 0.2578, 0.8962], ["Pr", "2i", 0.441, 0.1178, 0.1805], ["C", "2i", 0.1024, 0.2306, 0.2336], ["C", "2i", 0.1403, 0.1093, 0.2798], ["C", "2i", 0.4814, 0.0609, 0.9771], ["Br", "2i", 0.0211, 0.432, 0.6348], ["Br", "2i", 0.0564, 0.3074, 0.9632], ["Br", "2i", 0.1769, 0.0472, 0.5674], ["Br", "2i", 0.1832, 0.9206, 0.8775], ["Br", "2i", 0.2131, 0.7769, 0.1718], ["Br", "2i", 0.2806, 0.6475, 0.4805], ["Br", "2i", 0.3281, 0.5254, 0.774], ["Br", "2i", 0.3901, 0.3984, 0.0931], ["Br", "2i", 0.4398, 0.1367, 0.6985], ["Br", "2i", 0.4396, 0.2501, 0.3775]], "relaxed_in": "r²SCAN+rVV10", "starting_structure": "a calculated one from the Materials Project"}, "ground_state": {"method": "r²SCAN+rVV10", "program": "our DFT code", "energy_above_hull_meV_per_atom": 0, "magnetic_order_without_4f_moments": "none"}, "notes_on_the_results": {"notes": ["Part of C 2p lies far down, among the s bands, which pull its lower mark down to −9.0 eV, so that isn't given as a value.", "Within 1.5 eV of the Fermi level the density of states, per eV and atom and averaged over about 0.1 eV, is highest (0.63) at the upper end of that range. Within 1.5 eV of the Fermi level it is lowest (0.058) at −1.25 eV.", "The remaining notes are on the crystal's structure and ground state.", "The ground state's bands, in r²SCAN+rVV10, touch or overlap only slightly, and that functional can close a real gap."]}, "run_times": {"this_property": ["Our DFT code, r²SCAN+rVV10 single point with density of states (40 atoms, 60 k-points, 378-point k-mesh for the density of states): 11 min on 16 vCPUs (AMD EPYC)."]}}